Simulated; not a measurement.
{"formula": "GeV4Se4S4", "space_group": "F-43m", "property": "altermagnetism and spin splitting", "method": {"name": "r²SCAN", "program": "dft", "known_error": "Its classing of a given order agreed with a second analysis for all 137 antiferromagnets in our tests, so it is as sure as the calculated order and structure."}, "notes": ["These values belong to the calculated collinear order, which may well not be the real one, and another order would have others.", "The remaining notes are on the crystal's structure and ground state.", "r²SCAN can choose the wrong magnetic order, or give one to a crystal that really has none."], "caution": "The crystal's structure or ground state is in some doubt; see the notes after the results.", "structure": {"cell": {"a": 10.149}, "sites": [["Ge", "4a", 0, 0, 0], ["V", "16e", 0.3968, 0.3968, 0.3968], ["Se", "16e", 0.1358, 0.1358, 0.1358], ["S", "16e", 0.6225, 0.6225, 0.6225]], "relaxed_in": "r²SCAN", "starting_structure": "a calculated one from the Open Quantum Materials Database"}, "values": {"is_altermagnet": false, "largest_spin_moment_within_a_sphere_μB": 1.37, "best_other_order_less_best_altermagnet_meV_per_magnetic_atom": -9.4}, "ground_state": {"method": "r²SCAN", "program": "dft", "energy_above_hull_meV_per_atom": 9, "magnetic_order": "antiferromagnetic", "kind_of_order_is_decided_in_this_method": false}, "notes_on_the_results": {"notes": ["In the calculated order, spins are opposed in 2/3 of the V–V pairs at 2.96 Å and in none at 4.21 Å. The real crystal's pattern can be another.", "It isn't an altermagnet, since a translation takes one spin's atoms to the other's, which makes the two spins' bands the same at every k-point. Of the orders that were searched, the best altermagnet lies 9.4 meV per V higher.", "The remaining notes are on the crystal's structure and ground state.", "The magnetic order is undecided, since the states that were compared may fill their orbitals differently.", "In its magnetic order, a distortion strains the crystal by up to 1.0% and shifts atoms by up to 0.02 Å, which is averaged out in the structure that is given.", "Calculated moments can open a gap as narrow as this crystal's in one that is really a metal, as r²SCAN's do in TaSe₂, though a real gap may also be wider."]}}